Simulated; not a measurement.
{"formula": "La3Pt8Cu", "space_group": "R3m", "property": "relaxed structure and formation energy", "method": {"name": "r²SCAN", "program": "our DFT code", "known_error": "On alloys and other crystals with few anions or none in our tests, it missed measured formation enthalpies by 0.05 eV per atom and volumes by 1.5% on average. Its competing phases and elements may have used any of our builds. Put on one zero, their energies agreed within 0.13 meV per atom in nine of ten, but about one magnetic run in fifty ended in another state."}, "notes": ["A learned potential took the relaxation's first steps, and DFT finished it. No distortion of lower symmetry was looked for, except any that an order of spins or orbitals brings, so the crystal may be unstable against one.", "The values with spin–orbit coupling rest on a further run, with no atom moved. All the others leave it out. In our tests on six compounds, our DFT code and VASP differed by 0.01 eV per atom on average in the coupling's effect on the formation energy.", "The hull is built from a list of measured and predicted phases of these elements, in the same method. Most of those were relaxed by a learned potential and then loosely by DFT, which in a few left the potential's cell as it was.", "In our tests the cohesive energies of 22 transition metals missed by 0.4 eV per atom on average, and a compound carries its elements' errors in proportion.", "The states at the Fermi level are averaged over about 0.1 eV.", "A label such as La1 counts that element's sites, in the structure's order.", "The formation energy is relative to double hcp La, fcc Pt and fcc Cu.", "Our list of phases has no other structure of this formula, so none was compared."], "values": {"formation_energy_eV_per_atom": -0.965, "energy_above_hull_meV_per_atom": 37, "cohesive_energy_eV_per_atom": 6.06, "band_gap_eV": 0.0, "states_at_fermi_level_per_eV_per_atom": 0.56, "unenhanced_sommerfeld_coefficient_mJ_per_K2_per_mol_of_atoms": 1.31, "density_g_per_cm3": 14.69, "volume_Å3_per_atom": 19.22, "magnetic_order": "none", "formation_energy_with_spin_orbit_eV_per_atom": -0.936, "band_gap_with_spin_orbit_eV": 0.0, "states_at_fermi_level_with_spin_orbit_per_eV_per_atom": 0.56, "dimensions_of_bonding": 3, "is_polar": true, "nearest_neighbours_Å": {"Pt–Pt": 2.7, "Pt–Cu": 2.76, "La–Pt": 3.03}, "neighbours": {"La1": "12 Pt (3 at 3.04, 3 at 3.18 and 6 at 3.30 Å), 3 Cu at 3.18 Å and 1 La at 3.49 Å", "La2": "12 Pt (6 at 3.18, 3 at 3.21 and 3 at 3.26 Å) and 4 La (1 at 3.49 and 3 at 3.51 Å)", "La3": "12 Pt (6 at 3.03, 3 at 3.29 and 3 at 3.55 Å), 1 Cu at 3.49 Å and 3 La at 3.51 Å", "Pt1": "6 Pt (3 at 2.70 and 3 at 2.74 Å), 3 Cu at 3.15 Å and 3 La at 3.18 Å [distorted icosahedron]", "Pt2": "6 Pt at 2.75 Å and 6 La (3 at 3.21 and 3 at 3.29 Å) [icosahedron]", "Pt3": "6 Pt (2 at 2.72, 3 at 2.74 and 1 at 2.75 Å), 1 Cu at 2.76 Å and 5 La (2 at 3.18, 2 at 3.30 and 1 at 3.55 Å) [icosahedron]", "Pt4": "6 Pt (1 at 2.70, 2 at 2.71 and 3 at 2.75 Å), 4 La (2 at 3.03, 1 at 3.04 and 1 at 3.26 Å) and 2 Cu at 3.49 Å [distorted icosahedron]", "Cu": "12 Pt (3 at 2.76, 3 at 3.15 and 6 at 3.49 Å) and 4 La (3 at 3.18 and 1 at 3.49 Å)"}, "lowest_mixture_of_other_formulas": [{"formula": "La7Pt16", "space_group": "I-42m", "share_of_atoms": 0.507, "formation_energy_eV_per_atom": -1.148, "structure_is_by_analogy": true}, {"formula": "LaPt3Cu2", "space_group": "P6/mmm", "share_of_atoms": 0.25, "formation_energy_eV_per_atom": -0.747, "structure_is_by_analogy": true}, {"formula": "La2Pt7", "space_group": "R-3m", "share_of_atoms": 0.243, "formation_energy_eV_per_atom": -0.962, "structure_is_by_analogy": true}], "energy_above_that_mixture_meV_per_atom": 37}, "structure": {"cell": {"a": 5.461, "c": 26.795}, "sites": [["La", "3a", 0, 0, 0], ["La", "3a", 0, 0, 0.1303], ["La", "3a", 0, 0, 0.521], ["Pt", "3a", 0, 0, 0.3189], ["Pt", "3a", 0, 0, 0.8198], ["Pt", "9b", 0.1671, 0.8329, 0.4024], ["Pt", "9b", 0.1679, 0.8321, 0.9035], ["Cu", "3a", 0, 0, 0.6512]], "relaxed_in": "r²SCAN", "before_relaxation": {"source": "a calculated one from the Alexandria database", "space_group": "R3m", "cell": {"a": 5.497, "c": 26.968}, "sites": [["La", "3a", 0, 0, 0], ["La", "3a", 0, 0, 0.1304], ["La", "3a", 0, 0, 0.5209], ["Pt", "3a", 0, 0, 0.3189], ["Pt", "3a", 0, 0, 0.8198], ["Pt", "9b", 0.1671, 0.8329, 0.4024], ["Pt", "9b", 0.1678, 0.8322, 0.9033], ["Cu", "3a", 0, 0, 0.6495]]}}, "notes_on_the_results": {"notes": ["The relaxed crystal is itself among the listed phases, one from Alexandria.", "No lower state came from starting with parallel spins."]}, "run_times": {"relaxation_and_ground_state": ["The learned potential PET-MAD, first guess at the structure, which DFT may not use (12 atoms): 11 s on 4 vCPUs (Intel Xeon).", "Our DFT code, r²SCAN single point, 5 runs (12 atoms): from 14 s (49 k-points, spin-polarised) to 45 s (500 k-points) on 4 vCPUs (AMD EPYC), summing to 2.2 min.", "Our DFT code, r²SCAN relaxation (12 atoms, 196 k-points, 5 steps): 14 s on 16 vCPUs (AMD EPYC).", "Our DFT code, r²SCAN single point with band energies (12 atoms, 196 k-points, bands at 98 k-points): 17 s on 16 vCPUs (AMD EPYC).", "Our DFT code, r²SCAN single point with density of states (12 atoms, 108 k-points, 864-point k-mesh for the density of states): 14 s on 16 vCPUs (AMD EPYC).", "Our DFT code, r²SCAN+SOC single point with density of states (12 atoms, 108 k-points, 864-point k-mesh for the density of states): 45 s on 16 vCPUs (AMD EPYC).", "Together these used 34 vCPU-minutes."]}}